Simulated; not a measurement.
{"formula": "MnNi6Rh", "space_group": "P4/mmm", "property": "orbital make-up of the electronic states", "method": {"name": "r²SCAN, with Löwdin's projections of the states", "program": "our DFT code", "known_error": "In our tests on 61 crystals, our DFT code and VASP agreed within 0.05 eV on a centre and 1 point on a share nine times in ten, but another choice of orbitals often changes a share by 10 to 60% of itself, and typically moves a centre by 0.1 eV, or by 0.3 for an early metal's d and 0.7 for a metal's p."}, "notes": ["Our DFT code projects the states on free atoms' orbitals, made orthogonal by Löwdin's method, and our own script averages over energy, so counts and shares are approximate.", "A shell's centre is the mean energy of the middle 80% of its filled states, over all its element's atoms, and its marks are the means around their 10% and 90% points. Its count includes its share of the bonds, so a formally empty shell has one too.", "Energies are from the Fermi level, and states are counted down to −12 eV. A shell may have gaps between its marks, so its centre is a mean and needn't be a level. Weight in a distant band can pull a mark far out, and the centre too.", "Densities of states are of both spins, and are converged to about 5%, except beside narrow peaks and in dips. Those at the Fermi level are averaged over about 0.1 eV, so beside a steep edge they take in its tail.", "The rest of the states lies in shells that aren't named, such as most elements' outer s, or in no orbital, as between the atoms. Most metals' empty p shells aren't projected on, so their neighbours' counts and shares take in part of that weight.", "The remaining notes are on the crystal's structure and ground state.", "r²SCAN can give a metal moments that are too large, or that the real one lacks, and can choose the wrong order."], "caution": "The crystal's structure or ground state is in some doubt; see the notes after the results.", "structure": {"cell": {"a": 5.048, "c": 3.584}, "sites": [["Mn", "1a", 0, 0, 0], ["Ni", "2f", 0, 0.5, 0], ["Ni", "4k", 0.2501, 0.2501, 0.5], ["Rh", "1c", 0.5, 0.5, 0]], "relaxed_in": "r²SCAN", "starting_structure": "a calculated one from the Alexandria database"}, "values": {"filled_shells": {"Mn 3d": {"electrons_per_atom": 5.7, "centre_eV": -2.71, "lower_mark_eV": -4.8, "upper_mark_eV": -1.0}, "Ni 3d": {"electrons_per_atom": 8.8, "centre_eV": -2.36, "lower_mark_eV": -4.3, "upper_mark_eV": -0.9}, "Rh 4d": {"electrons_per_atom": 8.4, "centre_eV": -3.37, "lower_mark_eV": -5.4, "upper_mark_eV": -0.8}}, "states_at_the_fermi_level_per_eV_per_atom": 0.96, "mean_states_per_eV_per_atom_in_ranges_from_the_fermi_level": {"−1.5 to 0 eV": 1.54, "−0.3 to 0 eV": 0.74, "0 to 0.3 eV": 1.16, "0 to 1.5 eV": 0.63}, "shares_at_the_fermi_level_percent": {"Ni 3d": 69, "Rh 4d": 18, "Mn 3d": 3, "the rest": 10}, "states_at_the_fermi_level_per_eV_per_atom_of_its_element": {"Mn 3d": 0.22, "Ni 3d": 0.89, "Rh 4d": 1.39}}, "ground_state": {"method": "r²SCAN", "program": "our DFT code", "energy_above_hull_meV_per_atom": 23, "magnetic_order": "ferromagnetic"}, "notes_on_the_results": {"notes": ["Within 1.5 eV of the Fermi level the density of states, per eV and atom and averaged over about 0.1 eV, is highest (3.00) at −1.45 eV. Within 1.5 eV of the Fermi level it is lowest (0.29) at +1.25 eV.", "The remaining notes are on the crystal's structure and ground state.", "The ground state leaves out spin–orbit coupling, which is strong on Rh, and can change or remove the moments, and with them the order and any gap."]}, "run_times": {"this_property": ["Our DFT code, r²SCAN single point with density of states (8 atoms, 490 k-points, 3,042-point k-mesh for the density of states, spin-polarised): 35 s on 16 vCPUs (AMD EPYC)."]}}